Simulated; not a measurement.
{"guest": "O", "face": "IrSi(011)", "about": "O in place of Ir, from the face inwards. That bears on whether it gathers at the face of a growing film of IrSi, or is buried in it. The face was cut from the crystal with a = 5.56, b = 3.29, c = 6.27 Å, with Si outermost.", "method": "Plane-wave PAW DFT in VASP 6.6.1, with its usual datasets at 450 eV. rev-vdW-DF2 made the structures, from the proposals of the learned potential PET-MAD. RPBE, BEEF-vdW and r²SCAN+rVV10 are single points on those, with all lengths scaled to each one's own lattice. The face is an ideal one, in a small cell with no other defect, and energies are electronic unless they say otherwise. The slab is Ir32Si32, 10.3 Å thick with its lowest 20 atoms held, in a cell of 0.79 nm² by 24.1 Å. Its k-mesh is 3×3 for structures and 4×4 shifted for energies, which are extrapolated from a Gaussian smearing of 0.2 eV, and have a dipole correction. The slab's runs have no spin, and each state was tested for a magnet from one start in rev-vdW-DF2. Against rev-vdW-DF2's, lengths are +0.6% in RPBE, +0.3% in BEEF-vdW, -0.5% in r²SCAN+rVV10. The guest is counted from H2O less H2, in the gas, and the atom that it replaces from solid Ir, which needn't be in equilibrium with this compound.", "search": "One Ir atom was replaced in each of 3 of its planes. At each site, PET-MAD relaxed 32 starts up to 1.5 Å off the site, and DFT the lowest one or two that stayed within 2.4 Å of it and left the other atoms on theirs. Any structure in which whole planes of the film had slid was set aside, even if lower, since these values are for the unfaulted film. The guest may be lower between the atoms, on top of the face, or where a neighbour has filled the site, none of which is sought here, and nor is any barrier.", "known_errors": ["Our check against measurements, mostly quoted ones, had only lone atoms in pure metals, with no halogen and only two on a lattice site. It added the interstitials' zero-point energies. For the deepest H's energy against the enthalpy of solution in the bulk, in 14 cases (H), rev-vdW-DF2 was off by a mean 0.11 eV (24% of their mean size), and by 21% in the changes between them, which met our mark. The first figure is 42% in RPBE, 52% in BEEF-vdW and 23% in r²SCAN+rVV10. For the face's state against the deepest, beside the enthalpy of segregation, in 15 cases (C, S, Si and H), rev-vdW-DF2 was off by a mean 0.29 eV (23% of their mean size), and by 56% in the changes between them, which missed our mark. The first figure is 25% in RPBE, 25% in BEEF-vdW and 30% in r²SCAN+rVV10. Those on a lattice site were off by 0.70 eV (50%) and 0.75 eV (79%), against measurements that we had marked beforehand as weak.", "In random samples, the differences between a case's states and tops moved by a mean 0.01 eV (1% of their mean size) and at most 0.10 eV, in 174 cases, with two more k-points each way in rev-vdW-DF2. Lone atoms' formation energies then moved by a mean 0.01 eV (1% of their mean size) and at most 0.14 eV, in 171 cases. The Bader charges' grid wasn't tested.", "Our DFT code, a second code with its own datasets, differed on the energies between states and tops by a mean 0.02 eV (1% of their mean size) and at most 0.14 eV, in 122 cases, and in r²SCAN+rVV10 by a mean 0.02 eV (1% of their mean size) and at most 0.15 eV, in 122 cases. It didn't repeat the formation energies.", "On lattice sites, a larger slab moved those differences in rev-vdW-DF2 by a mean 0.11 eV (13% of their mean size) and at most 0.53 eV, in 18 cases, and the formation energies by a mean 0.09 eV (5% of their mean size) and at most 0.59 eV, in 20 cases.", "Between the atoms, a larger slab moved those differences in rev-vdW-DF2 by a mean 0.08 eV (4% of their mean size) and at most 0.37 eV, in 9 cases, and the formation energies by a mean 0.05 eV (4% of their mean size) and at most 0.20 eV, in 9 cases.", "With three times the starts, on the same potential, 1 of 119 states and 1 of 15 tops were new or over 0.05 eV lower."], "sites": [{"site_under_the_outermost_atoms_Å": 0.6, "the_guest_lies": "beside or over the vacancy, rather than in it", "formation_energy_eV": {"rev-vdW-DF2": 0.44, "RPBE": 0.9, "BEEF-vdW": 0.67, "r²SCAN+rVV10": 0.63, "range": "0.46 eV, 70% of their mean size", "signs": "agree"}, "energy_over_that_at_3.5_Å_eV": {"rev-vdW-DF2": -1.35, "RPBE": -1.4, "BEEF-vdW": -1.43, "r²SCAN+rVV10": -1.33, "range": "0.10 eV, 7% of their mean size", "signs": "agree"}, "in_rev-vdW-DF2": {"move_off_the_site_Å": 1.63, "height_over_the_clean_face's_outermost_atoms_Å": 0.89, "nearest_neighbours_Å": {"Si": [1.72, 1.72]}, "bader_charge_e": -1.55, "largest_move_of_a_film_atom_Å": 0.96, "it_and_its_neighbours_Å": "O 0.00 0.00 0.89; Si 0.65 -1.32 0.01; Si -1.41 0.31 -0.04"}}, {"site_under_the_outermost_atoms_Å": 0.8, "the_guest_lies": "beside or over the vacancy, rather than in it", "formation_energy_eV": {"rev-vdW-DF2": 0.76, "RPBE": 1.2, "BEEF-vdW": 0.96, "r²SCAN+rVV10": 0.93, "range": "0.44 eV, 46% of their mean size", "signs": "agree"}, "energy_over_that_at_3.5_Å_eV": {"rev-vdW-DF2": -1.03, "RPBE": -1.1, "BEEF-vdW": -1.14, "r²SCAN+rVV10": -1.03, "range": "0.11 eV, 10% of their mean size", "signs": "agree"}, "in_rev-vdW-DF2": {"move_off_the_site_Å": 1.92, "height_over_the_clean_face's_outermost_atoms_Å": 0.94, "nearest_neighbours_Å": {"Si": [1.72, 1.73]}, "bader_charge_e": -1.54, "largest_move_of_a_film_atom_Å": 1.12, "it_and_its_neighbours_Å": "O 0.00 0.00 0.94; Si -1.47 0.26 0.08; Si 0.58 -1.36 0.03"}}, {"site_under_the_outermost_atoms_Å": 3.5, "the_guest_lies": "beside or over the vacancy, rather than in it", "formation_energy_eV": {"rev-vdW-DF2": 1.79, "RPBE": 2.3, "BEEF-vdW": 2.1, "r²SCAN+rVV10": 1.96, "range": "0.51 eV, 25% of their mean size", "signs": "agree"}, "in_rev-vdW-DF2": {"move_off_the_site_Å": 1.16, "height_over_the_clean_face's_outermost_atoms_Å": -3.82, "nearest_neighbours_Å": {"Si": [1.77, 1.78], "Ir": [2.16]}, "bader_charge_e": -1.49, "largest_move_of_a_film_atom_Å": 0.24, "it_and_its_neighbours_Å": "O 0.00 0.00 -3.82; Si 1.20 -0.63 -2.68; Si -0.03 0.30 -5.57; Ir 1.06 1.87 -3.58"}}], "run_times": ["rev-vdW-DF2 single points on a crystal at several volumes in VASP, 2 runs (1 to 8 atoms): 359 to 931 s each on 16 vCPUs (AMD EPYC).", "RPBE single points on a crystal at several volumes in VASP, 2 runs (1 to 8 atoms): 35 to 225 s each on 16 vCPUs (AMD EPYC).", "BEEF-vdW single points on a crystal at several volumes in VASP, 2 runs (1 to 8 atoms): 226 to 875 s each on 16 vCPUs (AMD EPYC, Intel Xeon).", "r²SCAN+rVV10 single points on a crystal at several volumes in VASP, 2 runs (1 to 8 atoms): 80 to 589 s each on 16 vCPUs (AMD EPYC).", "a search with the learned potential PET-MAD, 4 runs (64 atoms): 73 to 109 s each on 16 vCPUs (AMD EPYC).", "rev-vdW-DF2 relaxation of a slab in VASP, with the learned potential PET-MAD choosing the steps, 8 runs (64 atoms): 875 to 1,583 s each on 16 vCPUs (AMD EPYC, Intel Xeon).", "rev-vdW-DF2 single point on a slab in VASP, with Bader's charges by critic2, 4 runs (64 atoms): 451 to 665 s each on 16 vCPUs (AMD EPYC, Intel Xeon).", "RPBE, BEEF-vdW and r²SCAN+rVV10 single points on a slab in VASP, 4 runs (64 atoms): 1,729 to 2,989 s each on 16 vCPUs (AMD EPYC).", "rev-vdW-DF2 test for spin in VASP, 4 runs (64 atoms): 1,002 to 1,815 s each on 16 vCPUs (AMD EPYC).", "rev-vdW-DF2 relaxation of a molecule, and its single points in four functionals, in VASP, 2 runs (2 to 3 atoms): 132 to 209 s each on 16 vCPUs (AMD EPYC)."]}